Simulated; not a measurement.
{"formula": "NaCmMo2O8", "space_group": "I-4", "property": "relaxed structure and formation energy", "method": {"name": "r²SCAN", "program": "dft", "known_error": "On compounds of Pa to Cm in our tests, with or without rVV10, it missed over 50 measured formation enthalpies by 0.07 to 0.08 eV per atom and 147 volumes by 2.2% on average."}, "notes": ["DFT took every step of the relaxation. No distortion of lower symmetry was looked for, except any that an order of spins or orbitals brings, so the crystal may be unstable against one.", "The values with spin–orbit coupling rest on a further run, with no atom moved and the spins started along c. All the others leave it out. With Pa to Cm we haven't tested the coupling's effect on the formation energy against measurement, and it can differ much between functionals and between programs.", "The hull is built from a list of measured and predicted phases of these elements, in the same method. Most of those were relaxed by a learned potential and then loosely by DFT, which in a few left the potential's cell as it was.", "In our tests the cohesive energies of 22 transition metals missed by 0.4 eV per atom on average, and a compound carries its elements' errors in proportion.", "In our tests the cohesive energies of Th to Cm missed by up to 1 eV per atom.", "The density takes Cm's mass number as 247.", "A label such as Mo1 counts that element's sites, in the structure's order.", "The formation energy is relative to bcc Na, antiferromagnetic distorted double hcp Cm, bcc Mo and O₂ molecules.", "Our list of phases has no other structure of this formula, so none was compared.", "Nearly all the compounds of Cm from which the hull is built are copies of like elements' compounds, so a missing competing phase is likelier than usual.", "Curium has no stable isotope, so this crystal is radioactive.", "Its gap is called direct or indirect in the zone of the magnetic cell, which is twice as large as the crystal's primitive cell and folds its bands.", "In a wide-gap oxide of Ti, V, Nb, Ta, Mo or W, the gap in r²SCAN is typically 0 to 15% below the measured edge of absorption, by our tests.", "With spin–orbit coupling a gap in r²SCAN is usually too narrow, so it needn't be nearer the real one than the gap without.", "r²SCAN can choose the wrong magnetic order, or give one to a crystal that really has none."], "structure": {"cell": {"a": 5.263, "c": 11.435}, "sites": [["Na", "2a", 0, 0, 0], ["Cm", "2c", 0, 0.5, 0.25], ["Mo", "2b", 0, 0, 0.5], ["Mo", "2d", 0, 0.5, 0.75], ["O", "8g", 0.1442, 0.2392, 0.4128], ["O", "8g", 0.1541, 0.7416, 0.8321]], "relaxed_in": "r²SCAN", "before_relaxation": {"source": "a guess, made by putting other elements into another crystal's structure, with its cell estimated from like compounds, by learned potentials and a fit to DFT's volumes", "space_group": "I-4", "cell": {"a": 5.294, "c": 11.459}, "sites": [["Na", "2a", 0, 0, 0], ["Cm", "2c", 0, 0.5, 0.25], ["Mo", "2b", 0, 0, 0.5], ["Mo", "2d", 0, 0.5, 0.75], ["O", "8g", 0.1439, 0.2366, 0.4132], ["O", "8g", 0.1495, 0.7412, 0.8322]]}}, "values": {"formation_energy_eV_per_atom": -2.571, "energy_above_hull_meV_per_atom": 0, "cohesive_energy_eV_per_atom": 5.81, "band_gap_eV": 3.25, "gap_is_direct": true, "least_direct_gap_eV": 3.25, "density_g_per_cm3": 6.19, "volume_Å3_per_atom": 13.2, "magnetic_order": "antiferromagnetic", "kind_of_order_is_decided_in_this_method": true, "net_moment_μB_per_formula_unit": 0.0, "formation_energy_with_spin_orbit_eV_per_atom": -2.564, "band_gap_with_spin_orbit_eV": 2.75, "dimensions_of_bonding": 3, "is_polar": false, "nearest_neighbours_Å": {"Mo–O": 1.78, "Cm–O": 2.43, "Na–O": 2.49}, "neighbours": {"Na": "8 O (4 at 2.49 and 4 at 2.53 Å) [NaO₈ triangular dodecahedron]", "Cm": "8 O (4 at 2.43 and 4 at 2.46 Å) [CmO₈ triangular dodecahedron]", "Mo1": "4 O at 1.78 Å [MoO₄ tetrahedron]", "Mo2": "4 O at 1.78 Å [MoO₄ tetrahedron, angles 106 to 116°]", "O1": "1 Mo at 1.78 Å, 1 Cm at 2.43 Å and 1 Na at 2.53 Å", "O2": "1 Mo at 1.78 Å, 1 Cm at 2.46 Å and 1 Na at 2.49 Å"}, "shortest_distances_of_other_pairs_Å": {"Na–Mo": 3.72, "Cm–Mo": 3.72, "Na–Cm": 3.89, "Mo–Mo": 3.89}, "lowest_mixture_of_other_formulas": [{"formula": "Cm2Mo3O12", "space_group": "C2/c", "share_of_atoms": 0.567, "formation_energy_eV_per_atom": -2.65, "structure_is_by_analogy": true}, {"formula": "Na5CmMo4O16", "space_group": "I4_1/a", "share_of_atoms": 0.433, "formation_energy_eV_per_atom": -2.391, "structure_is_by_analogy": true}], "energy_above_that_mixture_meV_per_atom": -33}, "notes_on_the_results": {"notes": ["Through its 8 O, Na shares edges with 4 Cm, and corners with 8 Mo. Through its 8 O, Cm shares edges with 4 Na, and corners with 8 Mo. Through its 4 O, each Mo shares corners with 4 Na and 4 Cm.", "The relaxed crystal is itself among the listed phases, one built by analogy with a form of NaCeMo₂O₈."]}, "run_times": {"relaxation_and_ground_state": ["r²SCAN single point, 9 runs (spin-polarised): from 13 s (12 atoms, 72 k-points, light settings) to 45 s (12 atoms, 256 k-points) on 4 vCPUs, summing to 3.7 min.", "r²SCAN single point, 2 runs (24 atoms, spin-polarised): 20 s (36 k-points, light settings) and 74 s (128 k-points) on 16 vCPUs (Intel Xeon).", "r²SCAN relaxation (12 atoms, 75 k-points, spin-polarised, 6 steps): 34 s on 16 vCPUs (Intel Xeon).", "r²SCAN single point with band energies, 3 runs (24 atoms, spin-polarised): from 37 s (3×3×3 k-mesh, bands at 11 k-points) to 3.0 min (128 k-points, bands at 77 k-points) on 16 vCPUs (Intel Xeon), summing to 5.3 min.", "r²SCAN+SOC single point with band energies, 2 runs (24 atoms, 3×3×3 k-mesh): 69 s (bands at 11 k-points) and 20 min (with a search for the band edges over many further k-points) on 16 vCPUs.", "Together these used 7.8 vCPU-hours."]}}